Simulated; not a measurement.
{"formula": "TmFeO3", "space_group": "Pnma", "property": "relaxed structure and ground state", "method": {"name": "r²SCANh", "program": "our DFT code", "in_general": "The crystal is relaxed with density functional theory in our DFT code, a plane-wave PAW code, using r²SCANh, a hybrid of r²SCAN with a tenth of exact exchange, with spin. DFT starts from a learned potential's guess (PET-MAD or PET-OMat) where that lies near the starting structure, and from the starting structure too where the guess goes far. A few collinear magnetic orders are tried wherever a moment survives, and the relaxation keeps the starting symmetry unless such an order lowers it. All this is at 0 K, for perfectly ordered crystals, without zero-point energy, spin–orbit coupling, a Hubbard U or long-range dispersion forces. Here r²SCAN relaxes each crystal first and searches its magnetic orders. r²SCANh then relaxes it again on a coarser k-mesh, and its energy is corrected to the usual mesh by the change that r²SCAN shows between the two. That leaves an error of about 2 meV per atom in an insulator, and up to 20 in a metal. Where both functionals give a crystal no moments and a gap of over 0.15 eV, and r²SCAN shows that the coarser mesh displaces its structure, that is corrected in the same way.", "caveats": ["Holding 4f in the core can leave false steps in formation energy against La and Lu, which keep it in the valence. We haven't measured them in r²SCANh. A frozen 4f shell overstates the lanthanides' contraction. In our r²SCAN tests against measured cells, insulators' volumes were typically 2% too large with Pr or Nd and 1 to 2% too small with Dy to Tm, against 0.5% too large with Y, La or Lu.", "Our PAW files hold the 4f electrons of Tm in the core, as those of a trivalent ion, so its 4f moments and levels are left out unless a method treats that shell by name."]}, "notes": ["Tm is calculated as trivalent, with its 4f electrons held in the core, so their moment and levels are left out. Its PAW file is pslibrary's, regenerated by Quantum ESPRESSO 7.5's atomic code with an added f projector that was set by agreement with VASP.", "Holding 4f in the core can leave false steps in formation energy against La and Lu, which keep it in the valence. We haven't measured them in r²SCANh. A frozen 4f shell overstates the lanthanides' contraction. In our r²SCAN tests against measured cells, insulators' volumes were typically 2% too large with Pr or Nd and 1 to 2% too small with Dy to Tm, against 0.5% too large with Y, La or Lu."], "values": {"volume_Å3_per_atom": 10.83, "density_g_per_cm3": 8.36, "formation_energy_eV_per_atom": -2.951, "band_gap_eV": 3.07, "least_direct_gap_eV": 3.07, "magnetic_order_without_4f_moments": "antiferromagnetic", "net_spin_moment_without_4f_moments_μB_per_formula_unit": 0.0, "largest_atomic_spin_moment_without_4f_moments_μB": 3.92}, "structure": {"cell": {"a": 5.542, "b": 7.536, "c": 5.188}, "sites": [["Tm", "4c", 0.0728, 0.25, 0.4783], ["Fe", "4a", 0, 0, 0], ["O", "4c", 0.4541, 0.25, 0.6215], ["O", "8d", 0.1932, 0.5618, 0.69]], "relaxed_in": "r²SCANh", "starting_structure": "a measured one from the Crystallography Open Database", "before_relaxation": {"space_group": "Pnma", "cell": {"a": 5.576, "b": 7.584, "c": 5.251}, "sites": [["Tm", "4c", 0.0691, 0.25, 0.481], ["Fe", "4a", 0, 0, 0], ["O", "4c", 0.4559, 0.25, 0.6148], ["O", "8d", 0.1943, 0.5587, 0.6907]]}}, "measured": ["Measured at an unlisted temperature: a = 5.576 Å, b = 7.584 Å and c = 5.251 Å (Marezio et al., Acta Crystallographica B 26, 2008, 1970; COD 2107088). The relaxed volume is 2.4% smaller. In the measured cell, the relaxed fractional coordinates put every atom within 0.04 Å of its measured place."], "notes_on_the_results": {"notes": ["Relaxed TmFeO₃: space group Pnma, 20 atoms in the primitive cell, 10.83 Å³ per atom, 8.36 g/cm³", "Neighbours: Tm has 8 O at 2.18 to 2.68 Å [1 more O at 3.18 Å]. Fe has 6 O (2 at 1.99, 2 at 2.00 and 2 at 2.02 Å) [FeO₆ octahedron]. O1 has 2 Fe at 2.00 Å and 2 Tm at 2.18 and 2.24 Å. O2 has 2 Fe at 1.99 and 2.02 Å (143° apart) and 3 Tm (1 at 2.22, 1 at 2.43 and 1 at 2.68 Å). The shortest Tm–Fe distance is 3.03 Å, Tm–Tm 3.65 Å and Fe–Fe 3.77 Å.", "Formation energy: −2.951 eV per atom, from hcp Tm (space group P6_3/mmc, with weak ferromagnetic 5d moments in r²SCANh), ferromagnetic bcc Fe (space group Im-3m) and O₂ molecules.", "Magnetism: antiferromagnetic, with no net moment. Spins are opposed in all of the Fe–Fe pairs at 3.77 Å and in all at 3.80 Å. The spins form alternating (110) layers, 2.2 Å apart. The pairs that O bridges at over 140° are Fe–O–Fe at 3.77 Å (140°) and 3.80 Å (143°), all opposed. The moments within atomic spheres, whose radii are about 0.4 of each atom's shortest bond and so grow with it, are Fe ±3.92 μB. Tm's 4f moment is left out, since its 4f electrons are held in the core. r²SCAN searched the magnetic orders from 18 collinear starts, and its best with opposed spins was then relaxed in r²SCANh, as were parallel spins. In r²SCANh it lies 213 meV per Fe below them. In r²SCAN itself, the best order with opposed spins lies 278 meV per Fe below parallel spins.", "r²SCAN had relaxed the crystal to 10.88 Å³ per atom.", "Band gap (r²SCANh): 3.07 eV, direct, at the zone-boundary point k = (0, 0.5, 0.5). On this structure r²SCAN's gap is 1.64 eV, and direct. Here k is in the reciprocal axes of the conventional cell."]}, "run_times": {"this_calculation": ["Our DFT code, r²SCAN single point, 7 runs (20 atoms): from 12 s (72 k-points, light settings) to 27 s (64 k-points, spin-polarised, light settings) on 4 vCPUs, summing to 2.1 min.", "Our DFT code, r²SCAN single point, 21 runs (spin-polarised): from 5 s (20 atoms, 72 k-points, light settings) to 69 s (40 atoms, 32 k-points, light settings) on 16 vCPUs, summing to 7.7 min.", "Our DFT code, r²SCAN relaxation, 2 runs (20 atoms, spin-polarised): 11 s (54 k-points, 7 steps) and 16 s (90 k-points, 5 steps) on 16 vCPUs (AMD EPYC).", "Our DFT code, r²SCANh single point, 5 runs (20 atoms, spin-polarised): from 74 s (24 k-points) to 5.0 min (32 k-points) on 16 vCPUs, summing to 11 min.", "Our DFT code, PBEsol+U single point, 2 runs (20 atoms, 18 k-points, spin-polarised): 14 to 15 s each on 4 vCPUs (Intel Xeon).", "Our DFT code, r²SCANh relaxation, 2 runs (20 atoms, 24 k-points, spin-polarised): 4.4 min (5 steps) and 6.0 min (4 steps) on 16 vCPUs.", "Our DFT code, r²SCAN single point with band energies, 2 runs (20 atoms, 200 k-points, spin-polarised): 13 s (bands at 5 k-points) and 39 s (bands at 101 k-points) on 16 vCPUs.", "Together these used 8.2 vCPU-hours."]}}